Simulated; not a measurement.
{"formula": "KHS2O7", "space_group": "P2_1/c", "property": "spin–orbit splittings at the band edges", "method": {"name": "r²SCAN with spin–orbit coupling", "program": "dft", "known_error": "In our tests on 11 semiconductors with no atom heavier than tellurium, r²SCAN's split-off energies were typically 5% under the measured ones (in Carrier and Wei, arXiv:cond-mat/0403409), while its gaps are usually too narrow, and its spin splittings have had only one test against measurement (Sakano et al., arXiv:1205.3005)."}, "notes": ["The bands, and so the gap, were made self-consistent with spin–orbit coupling, with no atom moved.", "The crystal has an inversion, which with time reversal keeps every level twofold, so no band's spins are split.", "Coordinates of k are in the reciprocal axes of the conventional cell.", "The remaining notes are on the crystal's structure and ground state.", "The gap in r²SCAN is typically 20 to 30% too narrow, by our tests."], "values": {"r²SCAN_gap_without_the_coupling_eV": 6.33, "r²SCAN_gap_with_the_coupling_eV": 6.33, "valence_top_at": "near k = (0.21, 0, 0.29)", "conduction_bottom_at": "Γ", "valence_spin_splitting_meV": 0, "valence_spin_splitting_coefficient_α_eV_Å": 0, "conduction_spin_splitting_meV": 0, "conduction_spin_splitting_coefficient_α_eV_Å": 0}, "structure": {"cell": {"a": 7.229, "b": 10.523, "c": 8.332, "beta": 107.99}, "sites": [["K", "4e", 0.158, 0.2041, 0.0375], ["H", "4e", 0.3971, 0.554, 0.2144], ["S", "4e", 0.1716, 0.5571, 0.8868], ["S", "4e", 0.4076, 0.5986, 0.6696], ["O", "4e", 0.0083, 0.6286, 0.7845], ["O", "4e", 0.1789, 0.0753, 0.3466], ["O", "4e", 0.2286, 0.5989, 0.5349], ["O", "4e", 0.2211, 0.5871, 0.0652], ["O", "4e", 0.3685, 0.6226, 0.8453], ["O", "4e", 0.4415, 0.1868, 0.8276], ["O", "4e", 0.4831, 0.0394, 0.1834]], "relaxed_in": "r²SCAN", "starting_structure": "a calculated one from the Materials Project"}, "ground_state": {"method": "r²SCAN", "program": "dft", "energy_above_hull_meV_per_atom": 0, "magnetic_order": "none"}, "notes_on_the_results": {"notes": ["Without the coupling, neither edge is a threefold level that lies clear of the other bands, so no split-off energy is given."]}, "run_times": {"this_property": ["r²SCAN+SOC single point with band energies (44 atoms, 20 k-points, with a search for the band edges over many further k-points): 50 s on 16 vCPUs (AMD EPYC)."]}}